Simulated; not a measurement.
{"formula": "GaCm3Br3", "space_group": "Pm-3m", "property": "magnetic ground state among collinear orders", "method": {"name": "r²SCAN+rVV10", "program": "dft", "known_error": "On compounds of Ce, Yb and the actinides in our tests, it told rightly whether a magnet has a net moment or is an antiferromagnet in 29 of 41, and gave moments to 30 of 43 that have no magnetic order."}, "notes": ["The moments are spins alone, and a site's is that within a sphere whose radius is about 0.4 of its atom's shortest bond.", "The values with spin–orbit coupling rest on a further run, with no atom moved and the spins started along c. All the others leave it out.", "Nearly all the compounds of Cm from which the hull is built are copies of like elements' compounds, so a missing competing phase is likelier than usual.", "Without a U, r²SCAN+rVV10 can turn an insulating oxide or halide with moments into a metal."], "caution": "Some of these results are doubtful; see the notes after them.", "structure": {"cell": {"a": 5.882}, "sites": [["Ga", "1a", 0, 0, 0], ["Cm", "3d", 0.5, 0, 0], ["Br", "3c", 0, 0.5, 0.5]], "relaxed_in": "r²SCAN+rVV10", "starting_structure": "a calculated one, made by putting other elements into a structure from the Materials Project or the Crystallography Open Database, with its cell estimated from like compounds, by learned potentials and a fit to DFT's volumes"}, "values": {"magnetic_order": "antiferromagnetic", "kind_of_order_is_decided_in_this_method": true, "net_moment_μB_per_formula_unit": 0.0, "site_moments_μB": {"Cm": [6.83, -6.83]}, "with_spin_orbit": {"sizes_of_spin_moments_μB": {"Cm": 6.66}}, "without_it_on_the_same_k_points": {"sizes_of_spin_moments_μB": {"Cm": 6.83}}, "list_of_orders": [{"order": "the ground state's order (spins opposed in half of the Cm–Cm pairs at 4.16 Å and all of the bridged Cm–Cm pairs at 5.89 Å)", "energy_meV_per_magnetic_atom": -47}, {"order": "spins opposed in 2/3 of the Cm–Cm pairs at 4.16 Å and 1/3 of the bridged Cm–Cm pairs at 5.89 Å", "energy_meV_per_magnetic_atom": -40}, {"order": "spins opposed in 2/3 of the Cm–Cm pairs at 4.16 Å and none of the bridged Cm–Cm pairs at 5.89 Å", "energy_meV_per_magnetic_atom": -26}, {"order": "parallel spins", "energy_meV_per_magnetic_atom": 0}]}, "ground_state": {"method": "r²SCAN+rVV10", "program": "dft", "energy_above_hull_meV_per_atom": 50}, "notes_on_the_results": {"notes": ["By their coarse meshes of k-points, the list's energies can be several meV off.", "Spins are opposed in half of the Cm–Cm pairs at 4.16 Å and in all at 5.88 Å. The spins form alternating (111) layers, 3.4 Å apart. The pairs that Br bridges at over 140° are Cm–Br–Cm at 5.88 Å (180°), all opposed.", "This is the lowest state found from four collinear starts. The list's distances and energies, per Cm, are from rougher runs with fewer k-points, on the structure relaxed from parallel spins. With the two compared states relaxed and with the full k-points, this state lies 43 meV per Cm below parallel spins.", "In its magnetic order, a distortion strains the crystal by up to 0.6%, which is averaged out in the structure that is given.", "r²SCAN+rVV10 can choose the wrong magnetic order in a metal."]}}